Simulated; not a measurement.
{"formula": "Ra2AmOsO6", "space_group": "Fm-3m", "property": "orbital make-up of the electronic states", "method": {"name": "r²SCAN, with Löwdin's projections of the states", "program": "our DFT code", "known_error": "In our tests on 61 crystals, our DFT code and VASP agreed within 0.05 eV on a centre and 1 point on a share nine times in ten, but another choice of orbitals often changes a share by 10 to 60% of itself, and typically moves a centre by 0.1 eV, or by 0.3 for an early metal's d and 0.7 for a metal's p."}, "notes": ["Our DFT code projects the states on free atoms' orbitals, made orthogonal by Löwdin's method, and our own script averages over energy, so counts and shares are approximate.", "A shell's centre is the mean energy of the middle 80% of its filled states, over all its element's atoms, and its marks are the means around their 10% and 90% points. Its count includes its share of the bonds, so a formally empty shell has one too.", "What a shell has below the lowest energy that is counted, as in the 2s bands of N, O and F, is left out, so its count can be short.", "Energies are from the Fermi level, and states are counted down to −12 eV. A shell may have gaps between its marks, so its centre is a mean and needn't be a level. Weight in a distant band can pull a mark far out, and the centre too.", "In reality the 5f states of Am are much changed by spin–orbit coupling and by correlation, which are left out, so their figures are only a rough guide.", "Densities of states are of both spins, and are converged to about 5%, except beside narrow peaks and in dips. Those at the Fermi level are averaged over about 0.1 eV, so beside a steep edge they take in its tail.", "The rest of the states lies in shells that aren't named, such as most elements' outer s, or in no orbital, as between the atoms. Most metals' empty p shells aren't projected on, so their neighbours' counts and shares take in part of that weight.", "The empty d shell of Ra is projected on for the shares, and not for the counts.", "The d shells of Ra and Am are wide enough to take in part of the neighbours' states, so their weight in the filled states and at the Fermi level can be too high.", "These states are calculated without spin–orbit coupling, which would split Os 5d.", "The remaining notes are on the crystal's structure and ground state.", "Nearly all the compounds of Am and Ra from which the hull is built are copies of like elements' compounds, so a missing competing phase is likelier than usual.", "A partly filled 5f shell has several states in r²SCAN, and a calculation can end in one that is up to 0.1 eV per atom above the lowest, with another gap and another ranking of the magnetic orders. In our tests against measurement, r²SCAN bound trivalent americium too weakly, by about 0.8 eV for each Am atom, and tetravalent by 0.4. So it can make americium divalent where it really isn't.", "The ground state's moments on americium are the spins alone, without the orbital moments that spin–orbit coupling brings. In trivalent americium, the usual kind, the orbital moment cancels the spin, so americium may really have no moment.", "r²SCAN puts the filled 5f levels of americium too high and the empty ones too low, which can close a gap, and then makes its magnetic order unreliable.", "Without a U, r²SCAN can turn an insulating oxide or halide with moments into a metal.", "The magnetic orders were compared without spin–orbit coupling, which is strong on Os, and can change which is lowest.", "r²SCAN can give a metal moments that are too large, or that the real one lacks, and can choose the wrong order."], "caution": "The crystal's structure or ground state is in some doubt; see the notes after the results.", "values": {"filled_shells": {"Am 6d": {"electrons_per_atom": 1.5, "centre_eV": -5.04, "lower_mark_eV": -10.4, "upper_mark_eV": -2.4}, "Am 5f": {"electrons_per_atom": 6.2, "centre_eV": -1.13, "lower_mark_eV": -3.6, "upper_mark_eV": -0.3}, "Os 5d": {"electrons_per_atom": 5.4, "centre_eV": -4.66, "lower_mark_eV": -6.8, "upper_mark_eV": -0.8}, "O 2p": {"electrons_per_atom": 5.0, "centre_eV": -4.07, "lower_mark_eV": -6.5, "upper_mark_eV": -2.2}}, "states_at_the_fermi_level_per_eV_per_atom": 0.052, "mean_states_per_eV_per_atom_in_ranges_from_the_fermi_level": {"−1.5 to 0 eV": 0.59, "−0.3 to 0 eV": 0.4, "0 to 0.3 eV": 0.28, "0 to 1.5 eV": 0.27}, "shares_at_the_fermi_level_percent": {"Am 5f": 59, "Os 5d": 19, "O 2p": 14, "Am 6d": 4, "Ra 6d": 2, "the rest": 2}, "states_at_the_fermi_level_per_eV_per_atom_of_its_element": {"Ra 6d": 0.004, "Am 6d": 0.021, "Am 5f": 0.31, "Os 5d": 0.098, "O 2p": 0.012}}, "structure": {"cell": {"a": 8.552}, "sites": [["Ra", "8c", 0.25, 0.25, 0.25], ["Am", "4a", 0, 0, 0], ["Os", "4b", 0.5, 0.5, 0.5], ["O", "24e", 0.268, 0, 0]], "relaxed_in": "r²SCAN", "starting_structure": "a guess, made by putting other elements into another crystal's structure, with its cell estimated from like compounds, by learned potentials and a fit to DFT's volumes"}, "ground_state": {"method": "r²SCAN", "program": "our DFT code", "energy_above_hull_meV_per_atom": 0, "magnetic_order": "ferrimagnetic"}, "notes_on_the_results": {"notes": ["Within 1.5 eV of the Fermi level the density of states, per eV and atom and averaged over about 0.1 eV, is highest (1.01) at −0.95 eV. It stays above half of that from −1.08 to −0.58 eV. Within 1.5 eV of the Fermi level it is lowest (0.001) at the upper end of that range.", "The remaining notes are on the crystal's structure and ground state.", "A distortion to a lower symmetry strains the crystal by up to 1.2% and shifts atoms by up to 0.02 Å, which is averaged out in the structure that is given.", "Spin–orbit coupling takes the ground state's density of states at the Fermi level from 0.05 to 0.10 per eV per atom."]}, "run_times": {"this_property": ["Our DFT code, r²SCAN single point with density of states, 2 runs (10 atoms, 8×8×8 k-mesh, 15×15×15 k-mesh for the density of states, spin-polarised): 83 to 89 s each on 16 vCPUs (Intel Xeon).", "Of these, the runs added for the analysis of the shells (methods run: r²SCAN) used 24 vCPU-minutes.", "Of these, the runs added for the analysis of the Fermi level (methods run: r²SCAN) used 22 vCPU-minutes.", "A calculation may also rest on runs that weren't added for it."]}}